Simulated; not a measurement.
{"formula": "Na2Se", "space_group": "Fm-3m", "property": "the gap's shift by zero-point motion and by warming, and its slope", "method": {"name": "the gap with temperature, starting from the crystal as relaxed in r²SCAN+rVV10", "program": "VASP 6.6.1; our DFT code; the learned potential PET-OMAD; the learned potential PET-MAD", "settings": {"functional": "r2SCAN"}, "run_in": "r²SCAN", "by_quantity": ["band gap: r²SCAN+rVV10's gap plus its shift to 300 K, by r²SCAN's harmonic phonons, and in part a learned potential's expansion of a structure that it relaxed and DFT didn't", "slope of the gap with temperature, zero-point shift of the gap: r²SCAN's harmonic phonons, and in part a learned potential's expansion of a structure that it relaxed and DFT didn't"], "in_general": "Second-order perturbation theory (Allen, Heine and Cardona, non-adiabatic) shifts the ground state's band edges by PBEsol's or r²SCAN's harmonic phonons, corrected for long polar waves. Thermal expansion comes from a learned potential, which relaxes the crystal itself, and its effect from the ground state's method. Anharmonicity, spin–orbit coupling and excitons are omitted. PBE's zero-point shifts mostly lie within 25% of measured ones (Miglio and others, 2020), and slopes are usually too gentle. A run that names no functional takes r²SCAN where the tool allows that for the crystal, and otherwise PBEsol. In our tests on 15 crystals, r²SCAN's zero-point shifts were 40% over measured ones at the median. PBEsol's shifts are ABINIT's or Quantum ESPRESSO 7.5's, with our own pseudopotentials. r²SCAN's are VASP's, from displaced supercells. Our scripts join the sums and work out α, the expansion, supercells' force constants and, outside ABINIT, the longest waves."}, "caution": "Some of these results are doubtful; see the notes after them.", "structure": {"cell": {"a": 6.751}, "sites": [["Na", "8c", 0.25, 0.25, 0.25], ["Se", "4a", 0, 0, 0]], "relaxed_in": "r²SCAN+rVV10", "starting_structure": "a measured one from the Crystallography Open Database"}, "values": {"zero-point_shift_of_the_gap_with_r²SCAN's_phonons_in_meV": -212, "shift_of_the_gap_at_300_K_from_the_static_crystal's_with_r²SCAN's_phonons_in_meV": -426, "change_of_the_gap_with_temperature_near_300_K_with_r²SCAN's_phonons_in_meV/K": -1.034, "change_of_the_gap_with_temperature_near_300_K_at_a_fixed_lattice_with_r²SCAN's_phonons_in_meV/K": -0.776, "zero-point_shift_of_the_gap_at_a_fixed_lattice_with_r²SCAN's_phonons_in_meV": -183, "shift_of_the_gap_at_300_K_at_a_fixed_lattice_with_r²SCAN's_phonons_in_meV": -339, "band_gap_at_300_K_with_r²SCAN's_phonons_in_eV": 2.21, "Fröhlich_coupling_α_of_the_more_strongly_coupled_carrier_with_r²SCAN's_phonons": 4.6}, "notes_on_the_results": {"notes": ["The gap with temperature, by the non-adiabatic theory of Allen, Heine and Cardona in VASP, with r²SCAN's electrons and harmonic phonons in the ground state's own cell. Between the ground state's band edges this calculation has a gap of 2.73 eV.", "At a fixed lattice, zero-point motion moves the valence edge (at Γ) by +129 meV and the conduction edge (at Γ) by −54, and so the gap by −183. At 300 K these are +229, −111 and −339 meV.", "For comparison, the long-range field of polar phonons alone would bind a hole by 129 meV (α = 4.6, with ⟨√m⟩² = 2.8 electron masses), and an electron by 40 meV (α = 1.4, with ⟨√m⟩² = 0.26 electron masses). That is Fröhlich's αħω, with ε∞ = 3.5, ε₀ = 6.3 and a mean polar phonon of 28 meV. The Born charges and ε∞ are by perturbation theory in our DFT code, with r²SCAN.", "The phonons' mean energy is 18 meV. The atoms' root mean square displacements along one axis at 0 and 300 K are, in pm: Na 7.1 and 13.6; Se 4.7 and 11.2.", "The thermal expansion is by the quasi-harmonic approximation to first order, in the learned potential PET-OMAD, on a structure that the potential relaxed and DFT didn't. Put on the ground state's own cell, it changes the volume by +0.96% at 0 K and +2.95% at 300 K. In r²SCAN+rVV10 that moves the gap by −29 and −87 meV, with a slope of −0.257 meV/K near 300 K. A second learned potential, PET-MAD, gives its own expansion, likewise of a structure that it relaxed, by which the gap in r²SCAN+rVV10 moves by −31 and −89 meV, with a slope of −0.261 meV/K. Such potentials' expansions are typically 10 to 20% off measurement.", "In all, the gap lies −212 meV from the static crystal's at 0 K, and −426 meV at 300 K. Near 300 K it changes by −1.034 meV/K: −0.776 by vibrations and −0.257 by expansion. With r²SCAN+rVV10's static gap of 2.63 eV, that leaves 2.21 eV at 300 K.", "The phonons were calculated in one supercell, of 48 atoms and with one wave vector for its electrons, and interpolated to a mesh of 24×24×24, with a correction for longer polar waves. Halving that mesh moves the shifts at 0 and 300 K by 19 and 2 meV, and the slope by 0.09 meV/K. The sum's broadening, of 20 meV, makes the polar phonons' part of the slope a tenth or two too steep."], "on_the_method": {"caveats": ["A second learned potential, PET-MAD, gives its own expansion, likewise of a structure that it relaxed, by which the gap in r²SCAN+rVV10 moves by −31 and −89 meV, with a slope of −0.261 meV/K. Such potentials' expansions are typically 10 to 20% off measurement."]}}, "run_times": {"this_calculation": ["Our DFT code, r²SCAN single point (3 atoms, 6×6×6 k-mesh): 2 s on 4 vCPUs (Intel Xeon).", "Our DFT code, r²SCAN DFPT permittivity and Born charges with their ground state (3 atoms, 6×6×6 k-mesh, 6×6×6 k-mesh for the field's response in a reduced basis): 29 s on 4 vCPUs (Intel Xeon).", "The learned potential PET-OMAD, relaxation, and quasi-harmonic phonons in supercells (3-atom unit cell): 27 s on 4 vCPUs (AMD EPYC).", "Our DFT code, r²SCAN+rVV10 single point, 7 runs (3 atoms, 8×8×8 k-mesh): 3 to 4 s each on 4 vCPUs (Intel Xeon), summing to 24 s.", "Our DFT code, r²SCAN+rVV10 single point with band energies, 7 runs (3 atoms, 5×5×5 k-mesh, bands at 20 k-points): 2 to 3 s each on 4 vCPUs (Intel Xeon), summing to 15 s.", "The learned potential PET-MAD, relaxation, and quasi-harmonic phonons in supercells (3-atom unit cell): 23 s on 4 vCPUs (AMD EPYC)."]}}